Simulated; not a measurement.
{"formula": "Cs2Co3F8", "space_group": "C2/m", "property": "magnetic ground state among collinear orders", "method": {"name": "r²SCAN+U (U = 2.3 eV on Co)", "program": "dft", "known_error": "On oxides and halides with a U in our tests, it told rightly whether a magnet has a net moment or is an antiferromagnet in 158 of 184, missed measured ordered moments by 0.3 μB on average, and gave an order to 10 of 11 that really have none. Its competing phases and elements may have used any of our builds. Put on one zero, their energies agreed within 0.13 meV per atom in nine of ten, but about one magnetic run in fifty ended in another state."}, "notes": ["The moments are spins alone, and a site's is that within a sphere whose radius is about 0.4 of its atom's shortest bond.", "A label such as Co1 counts that element's sites, in the structure's order.", "In our tests on five chlorides and bromides, the gap in r²SCAN with a U was up to 1.5 eV too narrow. We have tested no fluoride, whose gap may be several eV too narrow."], "caution": "Some of these results are doubtful; see the notes after them.", "structure": {"cell": {"a": 13.778, "b": 6.407, "c": 5.502, "beta": 107.98}, "sites": [["Cs", "4i", 0.2757, 0, 0.8171], ["Co", "2a", 0, 0, 0], ["Co", "4h", 0, 0.254, 0.5], ["F", "4i", 0.0812, 0, 0.4], ["F", "4i", 0.4074, 0, 0.5128], ["F", "8j", 0.0786, 0.2179, 0.8746]], "relaxed_in": "r²SCAN+U (U = 2.3 eV on Co)", "starting_structure": "a calculated one from the Alexandria database"}, "values": {"magnetic_order": "ferromagnetic", "kind_of_order_is_decided_in_this_method": false, "net_moment_μB_per_formula_unit": 9.0, "magnetisation_T": 0.45, "site_moments_μB": {"Co1": 2.63, "Co2": 2.64, "F1": 0.07, "F2": 0.06, "F3": 0.06}, "list_of_orders": [{"order": "spins opposed in none of the Co2–Co2 pairs at 3.15 Å, none of the Co1–Co2 pairs at 3.20 Å, all at 6.77 Å and all of the Co2–Co2 pairs at 6.89 Å", "energy_meV_per_magnetic_atom": 0.0}, {"order": "parallel spins", "energy_meV_per_magnetic_atom": 0}, {"order": "spins opposed in none of the Co2–Co2 pairs at 3.15 Å, half of the Co1–Co2 pairs at 3.20 Å, half at 6.77 Å and none of the Co2–Co2 pairs at 6.89 Å", "energy_meV_per_magnetic_atom": 0.1}, {"order": "spins opposed in all of the Co2–Co2 pairs at 3.15 Å, none of the Co1–Co2 pairs at 3.20 Å, half at 6.77 Å and half of the Co2–Co2 pairs at 6.89 Å", "energy_meV_per_magnetic_atom": 0.2}]}, "ground_state": {"method": "r²SCAN+U", "program": "dft", "energy_above_hull_meV_per_atom": 44}, "notes_on_the_results": {"notes": ["By their coarse meshes of k-points, the list's energies can be several meV off.", "The lowest orders that were compared lie within 1 meV per magnetic atom of each other, so in this method the crystal would order only below about 10 K, if at all, unless other pairs of spins couple more strongly.", "The magnetic order is undecided, since the lowest states are too close to rank with confidence. One of them has opposed spins and no net moment, and the values are for another.", "This is the lowest state found from 14 collinear starts. The list's distances and energies, per Co, are from rougher runs with fewer k-points, on the structure relaxed from parallel spins. With the full k-points, and relaxed only where that promised a gain, the best other state lies within 0.1 meV per Co of it. In the rougher runs, an opposed order at +0.5 meV per Co has a gap in r²SCAN+U that is 0.25 eV wider than parallel spins'. The list leaves out further states, from +0.1 up.", "The electrons with a U may settle in several states, and this is the lowest that a search found in this cell."]}}